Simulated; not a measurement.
{"film": "amorphous In–Ga–Zn oxide (In:Ga:Zn = 1:4:1)", "defect": "one added H", "series": "Added H atoms in amorphous In–Ga–Zn oxide (In:Ga:Zn = 1:4:1), from site to site", "method": "Plane-wave PAW DFT in our DFT code, at the one k-point (¼, ¼, ¼) and at the film's own fixed lattice. r²SCAN found the structures, with the middle of a smooth cutoff at 330 eV in the searches and then at 540 eV. HSE06, DD-PBE0 and HISS are single points at those structures, at 510 eV. DD-PBE0 has 1/ε∞ = 0.294 of exact exchange, by the film's calculated ε∞, and HISS is a double range-separated hybrid. An even number of electrons was relaxed without spin, and then tested for a lower magnetic state in r²SCAN, but in the hybrids only at saddles with a narrow gap. \"HSE06, relaxed\" is no single point, but has each structure converged again in HSE06. At each charge DFT relaxed starting structures about the site, and for a full shell that stayed there a learned potential proposed more. The lowest form at the site was taken, which needn't be the lowest in the cell. Where hops were searched, it then settled, step by step, into any lower minimum that it reaches with its electrons kept, either over less than 0.2 eV or, if that minimum is no hop away, by a way no higher than its lowest hop. Values are for the settled form unless they say otherwise. H was searched throughout one sphere, of radius 3.5 Å about an O, so its forms lie at different places. At +1 it's a hydroxyl. At −1 it was searched as H⁻ on metal, and separately as a hydroxyl beside two electrons that metals trap within 4.2 Å of the H, and a level takes the lower of those in each method unless it says otherwise. That second search mostly began by drawing two metals together as the O between them made way. It had no learned potential, hops or settling, so how fast its form arises is unknown, and charge 0 wasn't started from it. A hop moves an O or H by over 1.5 Å to another site, or changes what an H is bonded to. It keeps any trapped electrons at every minimum and saddle on its way, and in r²SCAN has a barrier back of at least 0.15 eV. Its barrier is r²SCAN's highest saddle over the start, with no zero-point energy or correction for images. Where it has several, those within 0.1 eV of that one were tested too, and some lower ones, as where its prefactor is large. Its rate adds the waiting time over any of them that lengthens the wait by a quarter or more in some method. An untested one may still be the slowest. A rate is along that one way, and counts no time in any minimum but the start. A hop's end may fall further. A single hop may be undone, so these aren't the activation energies of diffusion. Climbing-image nudged elastic bands (NEBs) ran towards the likeliest neighbouring minima. A saddle was sought at each hump, and any that converged was relaxed down both sides, until saddles, or NEBs with no hump, joined the two ends, or a few rounds had run. The lowest hops found are given, with each sort of end in turn. Rates are from harmonic transition-state theory with quantum modes and no thermal expansion, times Skodje and Truhlar's tunnelling factor for a parabolic barrier. A prefactor is one saddle's rate divided by exp(−barrier/kT), so it includes the zero-point energy, which the barrier leaves out. Every method's rate has r²SCAN's prefactor, in which any other mode within 15 cm⁻¹ of zero counts as 15. The modes are the whole cell's, at the lower cutoff. Structures and charges are r²SCAN's. In, Ga and Zn count as bonded to O within 2.65, 2.35 and 2.5 Å, and to H within 2.45, 2.2 and 2.25. A bond to O is broken or made if it passes that by 0.15 Å on both sides. Coordinates are in Å from the O, the vacant site, the H or the middle of two H.", "film's_making": "The film is modelled by 8 cubic, periodic and stoichiometric cells of 174 atoms, with no surface and no hydrogen of their own. A learned potential cooled each from a melt, at 10 K/ps from 1,900 to 700 K, at no pressure. r²SCAN relaxed the cells to zero pressure, though a cube keeps a shear stress of about 1 GPa, and aged them: it put a vacancy (neutral, and +2) or a proton at each O, or a hydride beside each metal atom, relaxed, undid that and relaxed again, and kept any form that was over 0.04 eV lower with no O–O or metal–metal bond. A wider search can still find lower ones. A sputtered or ALD film isn't made so, and its structure may differ.", "known_errors": "At 34 sites r²SCAN's search was repeated with twice the effort and another seed. Of their 50 lowest barriers, 37 stayed within 0.05 eV. The rest moved by a median of 24%, and three several-fold, mostly as the defect began in another form. At the full cutoff and with opposite finite differences, 12 hops' r²SCAN prefactors moved by 0.08 of a decade (root mean square; 20%), but the harmonic approximation itself wasn't tested. Converged again in cells eight times as large, in r²SCAN at the lower cutoff, 61 barriers moved by 0.10 eV (root mean square; 12% of their mean), and most where the defect rearranges the film widely. Nine more had saddles whose filled level lay over r²SCAN's conduction edge or within 0.3 eV of it, and at least four of those ionised. Even with their electrons kept at the defect, the nine fell by 25% on average (17% in HSE06 at those structures), and two by over 75%. At the same structures, 31 r²SCAN barriers differed in VASP by 0.05 eV (root mean square; 6%). Against the RPA at the same structures, 36 barriers of defects with H were on average 12% lower in r²SCAN, and 7 to 8% in HSE06 and DD-PBE0, while HISS's scattered by 12%. For 24 of bare vacancies, the root mean square difference was 5% in HSE06 and DD-PBE0, 10% in r²SCAN and 14% in HISS. ", "lab_check": "We found no measurement of single hops in a film, or of H⁻'s, so only H⁺'s long-range diffusion was tested. For H⁺ in crystalline In₂O₃, HSE06's diffusivity at 450 °C was 6 times the measured one, within our bar of 30 times, but its activation energy was 44% (0.21 eV) too high, which misses our bar of 25%. In amorphous InGaZnO₄, HSE06's diffusivity (a geometric mean of eight cells) was off from four measured ones by a factor of 12 (from the logarithms' root mean square), within the bar of 30, being about 12 times too low at 100 °C and 19 times too high at 400. Its activation energy was 54% (0.44 eV) over the slope through those four, which misses the bar of 25%, and the other methods' were 46 to 68% over. The search was widened after the first comparison, in which HSE06 had a factor of 14 and 61%. The four are from one study, by way of a later paper's figure, of films rich in H whose ratio we took to be 1:1:1, and don't lie on one line: deuterium's slope up to 200 °C is 0.89 eV, and H's from 300 °C is 1.29. In crystalline ZnO, where we set no bar as measured slopes disagree, HSE06's diffusivity at 300 °C was about 85 times two measured ones, which traps may lower. Models of films' anneals and transistors' drift that were built on like calculations have missed their tests against measurements.", "cell": {"atoms": "In12 Ga48 Zn12 O102", "side_Å": 12.82, "film's_density_g/cm³": 5.53}, "site": "cell 2, site 112, an O that was chosen at random, apart from its cell's others", "charges": [{"charge": "+1", "start": {"hydrogen_is": "a hydroxyl", "hydrogen": [{"nearest_O_Å": 0.969, "next_O_Å": 2.13, "between_those_O_Å": 2.92, "nearest_O's_metals": "Ga at 1.86 Å (4 O), Zn at 2.02 Å (5 O)", "Bader_charge_e": 0.58}]}, "search": "20 relaxations at neighbouring places, 35 NEBs and 47 saddles", "hops": [{"hop": "the proton moves to another O", "saddles_on_the_way": 1, "H_moves_Å": [1.82], "film's_change": {"furthest_move": "Ga by 0.46 Å", "bonds_made": "1 Ga–O"}, "saddle": {"its_unstable_mode_moves_most": "H", "hydrogen": [{"nearest_O_Å": 1.056, "next_O_Å": 1.51, "between_those_O_Å": 2.49, "nearest_O's_metals": "Ga at 1.95 Å (5 O), Ga at 1.95 Å (5 O), Zn at 2.10 Å (4 O)", "Bader_charge_e": 0.62}], "atoms_within_3.5_Å_of_the_moving_H_xyz": "H 0.00 0.00 0.00; O -0.39 0.80 0.56; O 0.13 -1.49 -0.24; Ga -0.51 -0.65 1.85; Ga -1.32 1.55 -0.99; O -2.05 -0.05 -1.40; O 1.31 -0.74 2.03; O 0.38 1.64 -1.92; Zn 1.95 -1.75 0.37; Ga -0.95 -2.35 -1.43; Zn 1.41 -0.08 -2.65; Zn 0.04 2.44 1.81; O 2.80 1.42 0.30; Ga 1.85 2.51 -0.86; O 2.62 -1.20 -1.56; Ga 2.56 0.64 1.97; O -0.46 -1.22 -3.03; O -1.50 -2.17 2.00", "imaginary_wavenumber_cm⁻¹": 145}, "end": {"hydrogen_is": "a hydroxyl", "hydrogen": [{"nearest_O_Å": 0.975, "next_O_Å": 2.12, "between_those_O_Å": 2.97, "nearest_O's_metals": "Ga at 1.97 Å (5 O), Ga at 1.98 Å (5 O), Zn at 2.06 Å (4 O)", "Bader_charge_e": 0.59}]}, "end_over_the_start_eV": {"r²SCAN": 0.73, "HSE06": 0.78, "DD-PBE0": 0.8, "HISS": 0.92, "HSE06, relaxed": 0.78}, "barrier_eV": {"r²SCAN": 0.9, "HSE06": 0.95, "DD-PBE0": 1.0, "HISS": 1.14, "HSE06, relaxed": 0.96}, "barrier's_range_across_methods": {"eV": 0.24, "percent_of_their_mean": 24}, "zero-point_change_eV": -0.09, "rates": {"100 °C": {"prefactor_THz": 39.0, "log10_of_the_rate_per_second": {"r²SCAN": 1.4, "HSE06": 0.7, "DD-PBE0": 0.1, "HISS": -1.8, "HSE06, relaxed": 0.6}, "range_in_decades": 3.2, "H's_rate_over_D's": 1.7}, "250 °C": {"prefactor_THz": 20.0, "log10_of_the_rate_per_second": {"r²SCAN": 4.6, "HSE06": 4.1, "DD-PBE0": 3.7, "HISS": 2.3, "HSE06, relaxed": 4.0}, "range_in_decades": 2.3, "H's_rate_over_D's": 1.5}, "400 °C": {"prefactor_THz": 14.0, "log10_of_the_rate_per_second": {"r²SCAN": 6.4, "HSE06": 6.0, "DD-PBE0": 5.6, "HISS": 4.6, "HSE06, relaxed": 5.9}, "range_in_decades": 1.8, "H's_rate_over_D's": 1.4}}}, {"hop": "the proton moves to another O", "saddles_on_the_way": 2, "H_moves_Å": [2.95], "film's_change": {"furthest_move": "Ga by 0.49 Å", "bonds_made": "1 Ga–O"}, "saddle": {"its_unstable_mode_moves_most": "H", "hydrogen": [{"nearest_O_Å": 1.02, "next_O_Å": 1.64, "between_those_O_Å": 2.47, "nearest_O's_metals": "Ga at 1.93 Å (4 O), Ga at 1.97 Å (4 O), In at 2.34 Å (5 O)", "Bader_charge_e": 0.63}], "atoms_within_3.5_Å_of_the_moving_H_xyz": "H 0.00 0.00 0.00; O -0.09 -0.10 1.01; O 1.22 0.33 -1.04; Ga 0.85 1.63 1.03; Ga 0.41 -1.96 1.00; Ga 0.25 -0.29 -2.42; O -1.51 -0.38 -1.94; O 1.07 -2.48 -0.61; O -2.44 1.89 0.08; Zn 3.09 0.34 -0.53; O -0.81 2.04 -2.27; O 2.64 1.33 1.16; In -1.53 0.53 2.74; O 0.83 3.09 -0.02; O -0.35 2.20 2.41; Ga -2.51 1.27 -1.89; O -0.97 -2.83 1.72", "imaginary_wavenumber_cm⁻¹": 520}, "end": {"hydrogen_is": "a hydroxyl", "hydrogen": [{"nearest_O_Å": 1.011, "next_O_Å": 1.73, "between_those_O_Å": 2.7, "nearest_O's_metals": "Ga at 1.91 Å (4 O), Ga at 1.99 Å (5 O), In at 2.29 Å (5 O)", "Bader_charge_e": 0.64}]}, "end_over_the_start_eV": {"r²SCAN": 0.29, "HSE06": 0.34, "DD-PBE0": 0.38, "HISS": 0.47, "HSE06, relaxed": 0.35}, "barrier_eV": {"r²SCAN": 0.96, "HSE06": 1.01, "DD-PBE0": 1.04, "HISS": 1.12, "HSE06, relaxed": 1.01}, "barrier's_range_across_methods": {"eV": 0.17, "percent_of_their_mean": 16}, "zero-point_change_eV": -0.08, "rates": {"100 °C": {"prefactor_THz": 120.0, "log10_of_the_rate_per_second": {"r²SCAN": 1.2, "HSE06": 0.5, "DD-PBE0": 0.0, "HISS": -1.1, "HSE06, relaxed": 0.5}, "range_in_decades": 2.2, "H's_rate_over_D's": 2.0}, "250 °C": {"prefactor_THz": 71.0, "log10_of_the_rate_per_second": {"r²SCAN": 4.6, "HSE06": 4.1, "DD-PBE0": 3.8, "HISS": 3.0, "HSE06, relaxed": 4.1}, "range_in_decades": 1.6, "H's_rate_over_D's": 1.8}, "400 °C": {"prefactor_THz": 53.0, "log10_of_the_rate_per_second": {"r²SCAN": 6.6, "HSE06": 6.2, "DD-PBE0": 5.9, "HISS": 5.3, "HSE06, relaxed": 6.2}, "range_in_decades": 1.2, "H's_rate_over_D's": 1.7}}}, {"hop": "the proton moves to another O", "saddles_on_the_way": 3, "H_moves_Å": [2.97], "film's_change": {"furthest_move": "Ga by 0.52 Å", "move_over_0.5_Å": "1 Ga", "bonds_made": "1 Ga–O"}, "saddle": {"its_unstable_mode_moves_most": "H", "hydrogen": [{"nearest_O_Å": 1.162, "next_O_Å": 1.24, "between_those_O_Å": 2.35, "nearest_O's_metals": "Ga at 1.85 Å (4 O), Ga at 1.98 Å (6 O), Ga at 2.02 Å (5 O)", "Bader_charge_e": 0.62}], "atoms_within_3.5_Å_of_the_moving_H_xyz": "H 0.00 0.00 0.00; O -0.01 1.12 -0.30; O -0.38 -1.17 0.04; Ga -1.91 0.59 -0.08; Ga 1.38 -1.64 -0.08; O 2.31 -0.39 0.80; Ga 0.01 0.98 -2.31; O -1.75 0.34 -1.98; O 1.73 0.16 -2.08; O -1.70 1.07 1.85; Ga 0.94 2.62 0.24; Ga 1.73 0.51 2.51; O 0.68 -0.92 2.98; O -3.07 -0.77 0.52; In -1.98 -2.63 -0.19; O 1.73 2.18 1.79", "imaginary_wavenumber_cm⁻¹": 701}, "end": {"hydrogen_is": "a hydroxyl", "hydrogen": [{"nearest_O_Å": 0.991, "next_O_Å": 1.82, "between_those_O_Å": 2.78, "nearest_O's_metals": "Ga at 1.92 Å (4 O), Ga at 2.11 Å (6 O), In at 2.23 Å (5 O)", "Bader_charge_e": 0.62}]}, "end_over_the_start_eV": {"r²SCAN": 0.02, "HSE06": 0.08, "DD-PBE0": 0.1, "HISS": 0.17, "HSE06, relaxed": 0.08}, "barrier_eV": {"r²SCAN": 1.04, "HSE06": 1.1, "DD-PBE0": 1.12, "HISS": 1.2, "HSE06, relaxed": 1.1}, "barrier's_range_across_methods": {"eV": 0.16, "percent_of_their_mean": 14}, "zero-point_change_eV": -0.11, "rates": {"100 °C": {"prefactor_THz": 66.0, "log10_of_the_rate_per_second": {"r²SCAN": -0.2, "HSE06": -1.0, "DD-PBE0": -1.4, "HISS": -2.4, "HSE06, relaxed": -1.0}, "range_in_decades": 2.1, "H's_rate_over_D's": 3.9}, "250 °C": {"prefactor_THz": 22.0, "log10_of_the_rate_per_second": {"r²SCAN": 3.3, "HSE06": 2.7, "DD-PBE0": 2.5, "HISS": 1.8, "HSE06, relaxed": 2.7}, "range_in_decades": 1.5, "H's_rate_over_D's": 2.7}, "400 °C": {"prefactor_THz": 12.0, "log10_of_the_rate_per_second": {"r²SCAN": 5.3, "HSE06": 4.8, "DD-PBE0": 4.7, "HISS": 4.1, "HSE06, relaxed": 4.8}, "range_in_decades": 1.2, "H's_rate_over_D's": 2.2}}}]}, {"charge": "−1", "start": {"hydrogen_is": "H on metal", "hydrogen": [{"nearest_O_Å": 2.639, "its_metals": "Ga at 1.55 Å (3 O)", "Bader_charge_e": -0.4}]}, "search": "42 relaxations at neighbouring places, 12 NEBs and 15 saddles", "ionising": "It can give electrons to the conduction band, as it becomes a hydroxyl. In r²SCAN the lowest such way found has its top 1.61 eV over the start. That is only an upper bound, and has no rate, since the band lies well over its true edge at this k-point.", "hops": [{"hop": "H moves among the metals", "saddles_on_the_way": 2, "H_moves_Å": [1.86], "film's_change": {"furthest_move": "O by 1.25 Å", "move_over_0.5_Å": "6 O and 1 Zn", "bonds_broken": "1 In–O, 2 Ga–O and 2 Zn–O", "bonds_made": "2 In–O, 4 Ga–O and 1 Zn–O"}, "saddle": {"its_unstable_mode_moves_most": "H", "hydrogen": [{"nearest_O_Å": 2.483, "its_metals": "In at 1.93 Å (5 O)", "Bader_charge_e": -0.46}], "atoms_within_3.5_Å_of_the_moving_H_xyz": "H 0.00 0.00 0.00; In -1.43 -1.05 -0.76; Ga 1.79 1.21 0.47; Ga 0.79 -0.15 -2.31; O 1.71 1.15 -1.38; O -0.50 -2.41 0.56; O 2.24 -0.77 0.92; O -0.99 0.60 -2.33; O -2.68 0.39 0.21; O -1.23 2.49 0.25; Ga 1.10 -2.18 1.45; O 1.49 -1.86 -1.71; Ga -1.74 1.69 1.83; O -1.47 0.07 2.69; Ga -2.42 1.73 -1.10; O 1.47 1.16 2.57", "imaginary_wavenumber_cm⁻¹": 130}, "end": {"hydrogen_is": "H on metal", "hydrogen": [{"nearest_O_Å": 2.339, "its_metals": "Ga at 1.70 Å (4 O), In at 1.83 Å (5 O)", "Bader_charge_e": -0.44}]}, "end_over_the_start_eV": {"r²SCAN": 0.73, "HSE06": 0.82, "DD-PBE0": 0.87, "HISS": 1.06, "HSE06, relaxed": 0.81}, "barrier_eV": {"r²SCAN": 0.97, "HSE06": 1.05, "DD-PBE0": 1.1, "HISS": 1.31, "HSE06, relaxed": 1.05}, "barrier's_range_across_methods": {"eV": 0.34, "percent_of_their_mean": 31}, "zero-point_change_eV": -0.11, "rates": {"100 °C": {"prefactor_THz": 170.0, "log10_of_the_rate_per_second": {"r²SCAN": 1.2, "HSE06": 0.1, "DD-PBE0": -0.6, "HISS": -3.4, "HSE06, relaxed": 0.1}, "range_in_decades": 4.6, "H's_rate_over_D's": 1.5}, "250 °C": {"prefactor_THz": 86.0, "log10_of_the_rate_per_second": {"r²SCAN": 4.6, "HSE06": 3.9, "DD-PBE0": 3.4, "HISS": 1.3, "HSE06, relaxed": 3.8}, "range_in_decades": 3.3, "H's_rate_over_D's": 1.3}, "400 °C": {"prefactor_THz": 63.0, "log10_of_the_rate_per_second": {"r²SCAN": 6.6, "HSE06": 6.0, "DD-PBE0": 5.6, "HISS": 4.0, "HSE06, relaxed": 6.0}, "range_in_decades": 2.6, "H's_rate_over_D's": 1.2}}}]}], "note_on_the_runs": "A run of rough relaxations has up to four, with the time of all and the steps of the longest.", "run_times": ["rough r²SCAN relaxations of a search, in our DFT code, 11 runs (175 atoms): 58 to 983 s each on 8 vCPUs (AMD EPYC, Intel Xeon).", "rough r²SCAN bands, with their saddles and descents, in our DFT code, 47 runs (175 atoms): 178 to 4,954 s each on 8 vCPUs (AMD EPYC, Intel Xeon).", "rough r²SCAN relaxations of a search, in our DFT code, 8 runs (175 atoms): 195 to 1,213 s each on 4 vCPUs (AMD EPYC, Intel Xeon).", "r²SCAN saddle search and single point, in our DFT code, 5 runs (175 atoms): 197 to 229 s each on 8 vCPUs (AMD EPYC).", "single points in HSE06, DD-PBE0, HISS, with the search for lower states, in our DFT code, 8 runs (175 atoms): 44 to 69 s each on one H100.", "HSE06 saddle search and single point, in our DFT code, 4 runs (175 atoms): 27 to 38 s each on one H100.", "r²SCAN relaxation and single point, in our DFT code, 4 runs (175 atoms): 152 to 201 s each on 8 vCPUs (AMD EPYC).", "HSE06 relaxation and single point, in our DFT code, 4 runs (175 atoms): 24 to 34 s each on one H100.", "the whole cell's rough r²SCAN force constants, by finite differences, in our DFT code, 6 runs (175 atoms): 194 to 269 s each on one H100."]}